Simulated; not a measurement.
{"formula": "Sr3SbN", "space_group": "Pm-3m", "property": "shifts of the vibrations at Γ with pressure", "method": {"name": "harmonic modes at Γ, from force constants by displacements in r²SCAN+rVV10, in cells with 2% less and more volume, with the shape and atoms relaxed", "program": "The DFT code, with our own scripts for the modes and their slopes", "known_error": "In our tests on 14 insulators without moments, half of 62 measured slopes, all under 10 cm⁻¹ per GPa, were met within 0.4, and nine in ten within 1.1."}, "notes": ["A Grüneisen parameter is −d ln ν/d ln V, and a slope is that times the frequency over the bulk modulus, both at zero pressure and 0 K.", "In our tests, two codes' Grüneisen parameters differed by up to 0.15 for lines above 170 cm⁻¹, and mostly by up to 0.4 for those from 90 to 150, and none under 90 was compared. For a line near 90 cm⁻¹ that pressure softens fast, they were −5.9 and −4.4.", "Polar modes are taken at their transverse frequencies.", "The values leave out spin–orbit coupling.", "The remaining notes are on the crystal's structure and ground state.", "Without spin–orbit coupling, a narrow gap in r²SCAN+rVV10 of a compound of Sb, Te, Hg or Tl can be too wide as well as too narrow."], "caution": "The crystal's structure or ground state is in some doubt; see the notes after the results.", "structure": {"cell": {"a": 5.162}, "sites": [["Sr", "3c", 0, 0.5, 0.5], ["Sb", "1a", 0, 0, 0], ["N", "1b", 0.5, 0.5, 0.5]], "relaxed_in": "r²SCAN+rVV10", "starting_structure": "a calculated one from the Materials Project"}, "values": {"highest_mode_slope_cm-1_per_GPa": 7.5, "highest_mode_gruneisen_parameter": 1.53, "least_gruneisen_parameter_of_modes_from_50_cm-1": 0.3, "modes": [{"frequency_cm-1": 80, "symmetry": "T2u", "allowed_in": "neither Raman nor infrared", "gruneisen_parameter": 0.3, "slope_cm-1_per_GPa": 0.5, "kinetic_energy_and_motion": "Sr 100%"}, {"frequency_cm-1": 85, "symmetry": "T1u", "allowed_in": "infrared", "gruneisen_parameter": 2.5, "slope_cm-1_per_GPa": 4.1, "kinetic_energy_and_motion": "Sb 69%, Sr 31%"}, {"frequency_cm-1": 164, "symmetry": "T1u", "allowed_in": "infrared", "gruneisen_parameter": 1.0, "slope_cm-1_per_GPa": 3.1, "kinetic_energy_and_motion": "Sr 99%"}, {"frequency_cm-1": 253, "symmetry": "T1u", "allowed_in": "infrared", "gruneisen_parameter": 1.53, "slope_cm-1_per_GPa": 7.5, "kinetic_energy_and_motion": "N 96%; stretches Sr–N"}], "bulk_modulus_GPa": 52}, "ground_state": {"method": "r²SCAN+rVV10", "program": "dft", "energy_above_hull_meV_per_atom": 0, "magnetic_order": "none"}, "notes_on_the_results": {"notes": ["A separate calculation of its harmonic spectrum, by frozen waves, found no imaginary mode at its own wavevectors.", "The remaining notes are on the crystal's structure and ground state.", "Learned potentials relaxed some other structures of this formula and put them higher, and DFT didn't calculate them, so one may still be lower."]}, "run_times": {"this_property": ["r²SCAN+rVV10 relaxation in a fixed cell, 3 runs (5 atoms, 7×7×7 k-mesh, 1 step): 8 to 9 s each on 4 vCPUs (AMD EPYC), summing to 25 s.", "r²SCAN+rVV10 finite-difference Γ-point phonons with their ground state, 3 runs (5 atoms, 7×7×7 k-mesh): 15 to 18 s each on 16 vCPUs (AMD EPYC), summing to 50 s.", "Together these used 15 vCPU-minutes."]}}